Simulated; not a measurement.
{"material": "amorphous SiO₂/largely crystalline HfO₂ with an oxide layer of 75% Li and 25% Ba", "family": "dipole layers between amorphous silica and largely crystalline hafnia", "design": {"dopant": "Li", "codopant": "Ba", "share": 25}, "added_cations_1e14_per_cm2": {"Ba": 1.81, "Li": 5.44}, "method": "Learned potentials made this structure. NEP89 quenched the two films, and PET-MAD relaxed them, and then, with every mass set to 25 u, melted the middle of the stack at 5000 K, held it at 3200 K for 4.5 ps, cooled it to 1400 K in 9 ps and then to 100 K, and relaxed it. r²SCAN at 500 eV (PAW, Γ point, dipole correction) then relaxed it for up to 12 steps, towards 0.12 eV/Å. Atoms tagged 0 stayed where the potentials put them, and those tagged 2 moved as one body. The undoped stacks' and crystalline oxides' values were calculated beforehand in the DFT code, with the same PAW files. A threshold shift is the vacuum step of a blank, which is the same stack with a layer of HfO₂, less this stack's.", "check_against_measurements": "This method missed its check: for six elements, differences between mean shifts were 0.32 V off, where 0.25 was allowed and predicting no change gives 0.44. That supports a large change's direction, and not its size. The other quantities are unchecked. No measured shift was compared for Ba. No measured shift was compared for Li.", "limits": "There is no silicon channel, gate metal or fixed charge, and the layer was put at the interface by hand. The potentials have no explicit long-range electrostatics. PET-MAD's energies favour large dipoles more than r²SCAN's do, so it probably exaggerates differences between layers. The slab's free faces can set its gap. The melt's height is fixed by an assumed volume for each oxide, which the added thickness mostly repeats.", "note": "This is one small glass. Its step scatters from glass to glass by 0.6 to 1.2 V, depending on the layer, so only the mean of many is a prediction. A state's shares are as the DFT code divides it among the atoms, and another division would give other shares.", "zero_of_the_shifts": "The blank only adds HfO₂ to HfO₂, which should shift nothing, yet its vacuum step lies 0.26 ± 0.05 V from that of the stack with no layer, for an unknown cause. So the zero of these shifts is unsure by about that much, and those from the blank were mostly more negative than the measured ones.", "threshold_shift_of_all_cells_V": {"mean": -1.077, "standard_error": 0.077, "cells": 126, "mean_from_the_stack_with_no_layer": -0.805}, "r2SCAN": {"vacuum_step_hafnia_less_silica_eV": -1.001, "slab_gap_eV": 4.495, "highest_filled_state_shares": {"Si": 0.0, "O": 0.93, "Hf": 0.05, "Li": 0.02, "Ba": 0.0}, "lowest_empty_state_shares": {"Si": 0.0, "O": 0.4, "Hf": 0.6, "Li": 0.0, "Ba": 0.0}, "threshold_shift_V": -0.974, "largest_force_left_eV_per_angstrom": 0.093, "dopants": {"Ba": {"effective_coordination_number": 6.66, "oxygen_bond_angstrom": 2.841, "share_of_its_oxygens_on_Si": 0.59, "share_of_its_oxygens_on_Hf": 0.65}, "Li": {"effective_coordination_number": 2.85, "oxygen_bond_angstrom": 1.906, "share_of_its_oxygens_on_Si": 0.73, "share_of_its_oxygens_on_Hf": 0.53}}, "Si_O_Si_bridges": 42, "oxygens_on_one_Si": 12, "O_O_bonds": 0}, "structure_from_the_learned_potentials": {"cell_angstrom": [10.5, 10.5, 28.0], "elements": "Si Si O O O Si O Si Si O O Si O O Si O O O O O O Si O O Si Si Si Si O O O Si O O O O Si O Si O O O O O Si O O O Si O O Si O Si O O Si O O O Si O Si O O O O O Si O Si O O O O Hf O Hf O Hf O O Hf O Hf Hf O O Hf O O O Hf O Hf O Hf O O O Hf O Hf O Hf Hf O Hf O O O O O O O O O O O O Hf O O O O Hf Hf O O Hf O O O Hf Hf Hf O Hf O O Hf O O O O O Li O O Li Li O Li Ba Li Ba Li", "tags": "0110110001000111101101101011110110011101111111001001001110100000110001002121111122221222211212122111112211122121112121212212121212222122211122111111111111111", "positions_angstrom": [[5.265, 9.789, 6.196], [7.552, 5.72, 9.212], [0.135, 6.53, 10.434], [4.364, 3.748, 6.601], [8.544, 5.045, 10.316], [1.173, 4.622, 12.679], [2.082, 4.79, 7.252], [4.171, 7.804, 8.209], [0.012, 1.104, 6.923], [4.327, 9.924, 11.632], [4.382, 6.175, 7.929], [0.307, 8.926, 5.931], [2.952, 1.602, 7.406], [9.996, 1.222, 13.882], [9.823, 7.813, 11.049], [8.996, 3.093, 15.428], [7.094, 5.607, 12.736], [5.263, 8.869, 7.574], [6.93, 2.639, 10.709], [8.963, 9.287, 14.264], [6.665, 4.502, 8.722], [4.314, 8.318, 11.409], [1.792, 2.928, 9.149], [0.81, 10.486, 6.035], [8.808, 0.194, 13.376], [8.231, 9.89, 6.168], [1.609, 7.77, 12.977], [6.986, 6.855, 11.769], [2.691, 4.29, 12.295], [1.978, 0.4, 12.411], [0.596, 0.721, 8.421], [4.626, 3.974, 14.848], [0.425, 3.82, 13.865], [3.448, 6.298, 5.56], [4.139, 8.991, 5.27], [8.505, 7.539, 11.961], [3.183, 0.559, 11.411], [5.002, 3.666, 13.252], [2.056, 1.378, 8.739], [3.039, 7.688, 12.201], [9.323, 8.532, 9.696], [1.033, 6.197, 13.11], [6.733, 6.743, 10.147], [8.962, 0.095, 11.808], [10.135, 5.016, 10.212], [3.914, 1.968, 11.671], [1.498, 8.148, 5.14], [10.365, 4.466, 8.728], [10.384, 2.541, 14.732], [6.758, 9.815, 5.51], [2.825, 8.132, 7.351], [5.966, 3.351, 9.676], [8.307, 6.558, 8.021], [2.994, 7.885, 5.743], [4.122, 8.006, 9.814], [2.752, 0.47, 9.842], [4.066, 3.537, 11.924], [8.932, 0.849, 6.56], [0.477, 8.509, 11.964], [9.318, 9.075, 5.242], [3.603, 5.219, 6.821], [0.397, 2.699, 6.812], [4.455, 2.186, 7.208], [5.073, 0.924, 6.37], [4.819, 4.138, 10.616], [0.283, 4.166, 11.398], [5.297, 2.321, 8.606], [10.45, 8.149, 7.35], [1.056, 3.74, 7.921], [5.708, 7.829, 12.098], [9.045, 8.014, 8.179], [8.076, 9.159, 7.601], [2.086, 5.691, 22.8], [4.989, 5.537, 15.095], [9.081, 5.691, 22.796], [7.062, 9.413, 15.158], [3.267, 6.807, 16.884], [3.713, 5.79, 18.687], [0.305, 7.3, 17.076], [7.198, 0.404, 18.684], [9.074, 2.882, 22.856], [2.08, 0.441, 22.806], [0.332, 1.733, 22.434], [0.336, 0.479, 20.85], [9.148, 3.499, 17.492], [9.088, 9.57, 21.336], [9.086, 0.442, 22.808], [0.332, 3.205, 21.048], [3.833, 6.981, 22.432], [1.011, 2.139, 15.779], [7.178, 7.521, 15.854], [5.583, 8.131, 22.859], [7.32, 6.062, 18.773], [5.579, 0.44, 22.792], [1.979, 8.323, 17.475], [7.341, 0.474, 20.85], [2.084, 4.318, 21.329], [9.1, 4.623, 19.207], [2.004, 4.518, 19.079], [10.48, 2.3, 18.264], [5.854, 3.359, 17.642], [5.632, 9.716, 19.243], [9.079, 4.316, 21.33], [7.319, 5.727, 20.85], [0.257, 6.013, 18.663], [3.869, 0.211, 18.668], [5.31, 1.552, 18.264], [5.576, 4.321, 21.333], [2.086, 2.883, 22.857], [8.941, 7.132, 18.802], [2.083, 8.133, 22.858], [2.042, 7.062, 19.062], [2.054, 9.704, 19.216], [5.143, 8.928, 14.964], [7.338, 8.451, 21.047], [3.938, 4.136, 17.519], [5.578, 5.689, 22.811], [9.105, 10.111, 19.097], [3.821, 0.472, 20.845], [0.334, 4.644, 17.063], [5.584, 9.562, 21.329], [5.576, 2.881, 22.857], [0.593, 9.874, 17.007], [3.834, 8.448, 21.039], [7.396, 10.245, 16.847], [3.828, 1.732, 22.426], [2.032, 3.325, 17.165], [3.83, 3.195, 21.032], [5.669, 4.603, 19.268], [7.332, 6.98, 22.434], [0.336, 8.451, 21.037], [0.338, 5.728, 20.845], [7.326, 3.201, 21.038], [0.47, 0.475, 18.65], [0.336, 6.985, 22.428], [2.085, 9.569, 21.331], [3.838, 5.724, 20.848], [5.106, 7.234, 16.062], [2.456, 1.584, 18.092], [5.555, 6.873, 18.084], [7.329, 1.735, 22.428], [9.088, 8.131, 22.86], [5.75, 3.05, 15.636], [7.436, 4.783, 17.197], [7.644, 2.293, 18.102], [3.157, 3.427, 15.253], [0.112, 9.237, 15.232], [3.61, 9.551, 17.095], [7.342, 0.661, 13.959], [7.294, 2.185, 15.021], [7.788, 1.054, 10.796], [1.631, 8.511, 14.384], [9.387, 8.59, 17.723], [3.034, 0.351, 14.795], [6.797, 3.879, 12.192], [8.86, 6.016, 14.671], [0.346, 10.487, 11.705]]}, "structure_after_r2SCAN": {"cell_angstrom": [10.5, 10.5, 28.0], "elements": "Si Si O O O Si O Si Si O O Si O O Si O O O O O O Si O O Si Si Si Si O O O Si O O O O Si O Si O O O O O Si O O O Si O O Si O Si O O Si O O O Si O Si O O O O O Si O Si O O O O Hf O Hf O Hf O O Hf O Hf Hf O O Hf O O O Hf O Hf O Hf O O O Hf O Hf O Hf Hf O Hf O O O O O O O O O O O O Hf O O O O Hf Hf O O Hf O O O Hf Hf Hf O Hf O O Hf O O O O O Li O O Li Li O Li Ba Li Ba Li", "tags": "0110110001000111101101101011110110011101111111001001001110100000110001002121111122221222211212122111112211122121112121212212121212222122211122111111111111111", "positions_angstrom": [[5.265, 9.789, 6.196], [7.559, 5.715, 9.216], [0.127, 6.556, 10.404], [4.364, 3.748, 6.601], [8.553, 5.038, 10.318], [1.207, 4.7, 12.658], [2.082, 4.79, 7.252], [4.171, 7.804, 8.209], [0.012, 1.104, 6.923], [4.397, 9.964, 11.571], [4.382, 6.175, 7.929], [0.307, 8.926, 5.931], [2.952, 1.602, 7.406], [10.056, 1.335, 13.894], [9.832, 7.84, 11.035], [9.031, 3.244, 15.411], [7.129, 5.623, 12.744], [5.263, 8.869, 7.574], [6.907, 2.659, 10.722], [9.024, 9.382, 14.294], [6.665, 4.502, 8.722], [4.344, 8.352, 11.397], [1.791, 2.927, 9.146], [0.81, 10.486, 6.035], [8.874, 0.286, 13.416], [8.231, 9.89, 6.168], [1.623, 7.851, 12.96], [7.009, 6.87, 11.777], [2.723, 4.366, 12.283], [2.017, 0.357, 12.398], [0.596, 0.721, 8.421], [4.646, 4.054, 14.819], [0.482, 3.911, 13.861], [3.448, 6.298, 5.56], [4.139, 8.991, 5.27], [8.525, 7.564, 11.962], [3.215, 0.568, 11.401], [5.018, 3.696, 13.232], [2.056, 1.378, 8.739], [3.058, 7.764, 12.2], [9.312, 8.554, 9.689], [1.053, 6.273, 13.076], [6.754, 6.743, 10.156], [8.997, 0.17, 11.845], [10.143, 5.035, 10.204], [3.888, 2.0, 11.683], [1.498, 8.148, 5.14], [10.365, 4.466, 8.728], [10.412, 2.661, 14.742], [6.758, 9.815, 5.51], [2.825, 8.132, 7.351], [5.954, 3.361, 9.674], [8.307, 6.558, 8.021], [2.994, 7.885, 5.743], [4.13, 8.005, 9.811], [2.764, 0.482, 9.839], [4.073, 3.569, 11.911], [8.932, 0.849, 6.56], [0.492, 8.55, 11.928], [9.318, 9.075, 5.242], [3.603, 5.219, 6.821], [0.397, 2.699, 6.812], [4.455, 2.186, 7.208], [5.073, 0.924, 6.37], [4.796, 4.153, 10.582], [0.316, 4.208, 11.392], [5.297, 2.321, 8.606], [10.45, 8.149, 7.35], [1.056, 3.74, 7.921], [5.726, 7.843, 12.094], [9.045, 8.014, 8.179], [8.076, 9.159, 7.601], [2.134, 5.865, 22.8], [4.93, 5.636, 15.009], [9.129, 5.865, 22.796], [7.106, 9.511, 15.176], [3.327, 6.979, 16.895], [3.772, 5.947, 18.673], [0.35, 7.486, 17.079], [7.249, 0.542, 18.685], [9.122, 3.056, 22.856], [2.128, 0.614, 22.806], [0.38, 1.906, 22.434], [0.384, 0.653, 20.85], [9.202, 3.644, 17.49], [9.136, 9.744, 21.336], [9.134, 0.616, 22.807], [0.38, 3.379, 21.047], [3.881, 7.155, 22.432], [1.016, 2.28, 15.82], [7.206, 7.578, 15.742], [5.631, 8.305, 22.859], [7.372, 6.199, 18.765], [5.627, 0.614, 22.792], [2.039, 8.486, 17.495], [7.389, 0.648, 20.85], [2.132, 4.492, 21.328], [9.142, 4.773, 19.201], [2.053, 4.685, 19.068], [10.555, 2.487, 18.295], [5.908, 3.505, 17.629], [5.667, 9.875, 19.25], [9.127, 4.49, 21.33], [7.367, 5.901, 20.85], [0.306, 6.175, 18.658], [3.921, 0.382, 18.67], [5.38, 1.702, 18.271], [5.624, 4.494, 21.332], [2.134, 3.057, 22.856], [8.979, 7.283, 18.79], [2.131, 8.307, 22.858], [2.092, 7.221, 19.066], [2.1, 9.868, 19.221], [5.18, 9.056, 14.99], [7.386, 8.625, 21.047], [3.992, 4.297, 17.505], [5.627, 5.863, 22.81], [9.169, 10.276, 19.117], [3.869, 0.646, 20.844], [0.374, 4.817, 17.05], [5.632, 9.736, 21.329], [5.624, 3.055, 22.856], [0.65, 10.054, 17.002], [3.882, 8.621, 21.039], [7.472, 10.202, 16.926], [3.876, 1.905, 22.426], [2.073, 3.478, 17.175], [3.878, 3.369, 21.031], [5.725, 4.75, 19.261], [7.381, 7.154, 22.434], [0.384, 8.625, 21.037], [0.386, 5.902, 20.845], [7.374, 3.375, 21.037], [0.526, 0.644, 18.647], [0.384, 7.158, 22.428], [2.133, 9.743, 21.33], [3.886, 5.898, 20.848], [5.156, 7.315, 15.998], [2.51, 1.755, 18.107], [5.62, 6.999, 18.031], [7.377, 1.908, 22.428], [9.136, 8.305, 22.859], [5.801, 3.196, 15.626], [7.494, 4.918, 17.188], [7.71, 2.394, 18.011], [3.196, 3.478, 15.256], [0.126, 9.208, 15.315], [3.625, 9.75, 17.092], [7.415, 0.769, 14.01], [7.349, 2.359, 14.98], [7.731, 1.049, 10.856], [1.626, 8.572, 14.376], [9.413, 8.783, 17.755], [2.94, 0.487, 14.829], [6.832, 3.896, 12.203], [8.96, 6.104, 14.658], [0.372, 10.52, 11.672]]}, "run_times": ["melt and quench of 2 cells with the learned potential PET-MAD, 64 runs (157 atoms): 1,957 to 4,808 s each on 4 vCPUs (AMD EPYC, Intel Xeon).", "r²SCAN relaxation, 126 runs (157 atoms): 85 to 944 s each on 16 vCPUs (AMD EPYC, Intel Xeon).", "HSE06 single point, 4 runs (157 atoms): 383 to 562 s each on 16 vCPUs (AMD EPYC)."]}